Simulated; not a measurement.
{"formula": "LiBa4Ga5Se12", "space_group": "P-42_1c", "property": "relaxed structure and ground state", "method": {"name": "r²SCAN+D3", "program": "dft", "in_general": "The crystal is relaxed with density functional theory in a plane-wave PAW code, using r²SCAN+D3, with spin. That is r²SCAN, a meta-GGA functional, with the D3(BJ) correction for dispersion forces. DFT starts from a learned potential's guess (PET-MAD or PET-OMat) where that lies near the starting structure, and from the starting structure too where the guess goes far. A few collinear magnetic orders are tried wherever a moment survives, and the relaxation keeps the starting symmetry unless such an order lowers it. All this is at 0 K, for perfectly ordered crystals, without zero-point energy, spin–orbit coupling or a Hubbard U. D3 adds an attraction between pairs of atoms, whose strength goes by their elements and their numbers of neighbours. It is used with Becke–Johnson damping and without its three-body term. D4 has one, but its pair terms differ too, since they depend on charges and have other fitted numbers. In the binding between layers, chains or molecules, that difference outweighed the triples in about half of 38 crystals that we compared. For some elements the pairs' strength can change abruptly with the number of neighbours, which put steps of up to 75 meV per atom in the energies of their measured crystals as we scaled the cells. Such steps turned up with Cr, Mn, Fe, Co, Ni, Ge, Mo, Tc, Ru, Pd, In, Sn, W, Re, Tl and Pb, though seldom with some of them."}, "values": {"volume_Å3_per_atom": 27.47, "density_g_per_cm3": 5.09, "formation_energy_eV_per_atom": -1.45, "band_gap_eV": 2.47, "least_direct_gap_eV": 2.47, "magnetic_order": "none"}, "structure": {"cell": {"a": 13.612, "c": 6.522}, "sites": [["Li", "2a", 0, 0, 0], ["Ba", "8e", 0.0209, 0.3062, 0.0501], ["Ga", "2b", 0, 0, 0.5], ["Ga", "8e", 0.1431, 0.7559, 0.5528], ["Se", "8e", 0.0137, 0.642, 0.549], ["Se", "8e", 0.095, 0.9033, 0.7354], ["Se", "8e", 0.197, 0.7937, 0.2099]], "relaxed_in": "r²SCAN+D3", "starting_structure": "a measured one from the Crystallography Open Database", "before_relaxation": {"space_group": "P-42_1c", "cell": {"a": 13.591, "c": 6.515}, "sites": [["Li", "2a", 0, 0, 0], ["Ba", "8e", 0.0224, 0.2997, 0.0478], ["Ga", "2b", 0, 0, 0.5], ["Ga", "8e", 0.1416, 0.7566, 0.553], ["Se", "8e", 0.0123, 0.6405, 0.5455], ["Se", "8e", 0.0896, 0.9, 0.7392], ["Se", "8e", 0.196, 0.7919, 0.2097]]}}, "measured": ["Measured at 93 K: a = 13.591 Å and c = 6.515 Å (Yin et al., Dalton Transactions, 2012; COD 7018053). The relaxed volume is 0.4% larger. In the measured cell, the relaxed fractional coordinates put every atom within 0.10 Å of its measured place."], "notes_on_the_results": {"notes": ["Relaxed LiBa₄Ga₅Se₁₂: space group P-42_1c, 44 atoms in the primitive cell, 27.47 Å³ per atom, 5.09 g/cm³", "Neighbours: Li has 4 Se at 2.53 Å [LiSe₄ tetrahedron, angles 94 to 118°]. Ba has 9 Se (7 at 3.27 to 3.43 and 2 at 3.85 to 4.15 Å) and 3 Ga (1 at 3.83, 1 at 4.03 and 1 at 4.06 Å) [1 more Se at 4.82 Å]. Ga1 and Ga2 have 4 Se at 2.35 to 2.43 Å [GaSe₄ tetrahedron, angles 100 to 115°]. Se1 has 1 Ga at 2.35 Å and 4 Ba at 3.27 to 3.38 Å. Se2 has 2 Ga at 2.40 and 2.42 Å, 1 Li at 2.53 Å and 2 Ba at 3.36 and 3.85 Å. Se3 has 2 Ga at 2.41 and 2.43 Å (108° apart) and 3 Ba (1 at 3.38, 1 at 3.43 and 1 at 4.15 Å). The shortest Li–Ga distance is 3.26 Å and Ga–Ga 3.87 Å.", "Formation energy: −1.450 eV per atom, from bcc Li (space group Im-3m), bcc Ba (space group Im-3m), α-Ga (space group Cmce) and trigonal Se (space group P3_121).", "Magnetism: no moments survive from a start with parallel spins.", "Band gap (r²SCAN+D3): 2.47 eV, direct, at Γ."]}, "run_times": {"this_calculation": ["The learned potential PET-MAD, first guess at the structure, which DFT may not use (44 atoms): 14 s on 4 vCPUs (Intel Xeon).", "r²SCAN+D3 single point, 2 runs (44 atoms): 21 s (8 k-points, spin-polarised) and 25 s (32 k-points) on 16 vCPUs (AMD EPYC).", "r²SCAN+D3 relaxation (44 atoms, 8 k-points, 6 steps): 27 s on 16 vCPUs (AMD EPYC).", "r²SCAN+D3 single point with band energies, 2 runs (44 atoms, 8 k-points): 20 s (bands at 5 k-points) and 74 s (bands at 46 k-points) on 16 vCPUs (AMD EPYC).", "s-dftd3, D3 dispersion energies at several volumes (44 atoms): 2 s on 4 vCPUs (AMD EPYC).", "Together these used 46 vCPU-minutes."]}}